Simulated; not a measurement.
{"series": "H replaced by X (0.8 per nm², or 1/8 for each (1×1) cell of the unreconstructed face), on Si₀.₅Ge₀.₅(100)-(2×1), with one H on each dimer atom", "what_changes": "the halogen X", "about": "These values are gathered from the members' own records, and the series may have further members that aren't given here. A pair of members is compared in the methods that have both. The methods disagree on it if two put it in opposite orders, each by more than any stated margin, and it's otherwise too close to tell if one is within that margin. Signs are counted likewise. A percentage is null where the mean size is within the margin. Agreement between methods doesn't show that they're right.", "quantities": [{"quantity": "the mean energy of H(surface) + HX(g) → X(surface) + H₂(g), in eV", "methods_and_checks": ["r²SCAN+rVV10, on the lowest structures that a search on learned potentials and DFT's relaxations found. A mean or a change counts from the starting surface. RPBE, rev-vdW-DF2 and HSE06 are single points on the r²SCAN+rVV10 structures and lattice, and of those only rev-vdW-DF2 has dispersion. The cell keeps the untreated lattice, so a modified layer can be strained. Energies have no zero-point, thermal or spin–orbit terms, and none is a barrier. Against measurements, r²SCAN+rVV10 overbound atoms on metals by a mean 12% of their bonds (28% for halogens), where RPBE erred by 5%, and its shifts of levels were off by 38%. Both missed our marks. No binding energy was checked on a semiconductor."], "members": [{"member": "F", "note": "The added atoms lie on the surface, and break none of its back bonds.", "r²SCAN+rVV10": -1.05, "RPBE": -0.89, "rev-vdW-DF2": -1.02, "HSE06": -0.86}, {"member": "Cl", "note": "The added atoms lie on the surface, and break none of its back bonds.", "r²SCAN+rVV10": -0.87, "RPBE": -0.66, "rev-vdW-DF2": -0.86, "HSE06": -0.67}, {"member": "Br", "note": "The added atoms lie on the surface, and break none of its back bonds.", "r²SCAN+rVV10": -0.93, "RPBE": -0.69, "rev-vdW-DF2": -0.92, "HSE06": -0.72}, {"member": "I", "note": "The added atoms lie on the surface, and break none of its back bonds.", "r²SCAN+rVV10": -1.01, "RPBE": -0.77, "rev-vdW-DF2": -1.03, "HSE06": -0.79}], "agreement": {"margin": 0.03, "all methods": {"on_each_member's_sign": {"agree": 4, "disagree": 0}, "on_each_pair's_order": {"agree": 4, "disagree": 0, "too_close_to_tell": 2}}, "RPBE against r²SCAN+rVV10": {"on_each_member's_sign": {"agree": 4, "disagree": 0}, "on_each_pair's_order": {"agree": 5, "disagree": 0, "too_close_to_tell": 1}, "mean_difference": 0.213, "mean_absolute_difference_as_percent_of_the_mean_size": 22.0, "mean_absolute_difference_in_changes_between_members_as_percent_of_their_mean_size": 43.5}, "rev-vdW-DF2 against r²SCAN+rVV10": {"on_each_member's_sign": {"agree": 4, "disagree": 0}, "on_each_pair's_order": {"agree": 5, "disagree": 0, "too_close_to_tell": 1}, "mean_difference": 0.0075, "mean_absolute_difference_as_percent_of_the_mean_size": 1.8, "mean_absolute_difference_in_changes_between_members_as_percent_of_their_mean_size": 24.2}, "HSE06 against r²SCAN+rVV10": {"on_each_member's_sign": {"agree": 4, "disagree": 0}, "on_each_pair's_order": {"agree": 6, "disagree": 0}, "mean_difference": 0.205, "mean_absolute_difference_as_percent_of_the_mean_size": 21.2, "mean_absolute_difference_in_changes_between_members_as_percent_of_their_mean_size": 16.1}}}, {"quantity": "the rise of the vacuum level over the slab's inside, in eV", "methods_and_checks": ["r²SCAN+rVV10, on the lowest structures that a search on learned potentials and DFT's relaxations found. A mean or a change counts from the starting surface. RPBE, rev-vdW-DF2 and HSE06 are single points on the r²SCAN+rVV10 structures and lattice, and of those only rev-vdW-DF2 has dispersion. The cell keeps the untreated lattice, so a modified layer can be strained. Energies have no zero-point, thermal or spin–orbit terms, and none is a barrier. Against measurements, r²SCAN+rVV10 overbound atoms on metals by a mean 12% of their bonds (28% for halogens), where RPBE erred by 5%, and its shifts of levels were off by 38%. Both missed our marks. No binding energy was checked on a semiconductor."], "members": [{"member": "F", "r²SCAN+rVV10": 0.18, "RPBE": 0.16, "rev-vdW-DF2": 0.17, "HSE06": 0.19}, {"member": "Cl", "r²SCAN+rVV10": 0.19, "RPBE": 0.18, "rev-vdW-DF2": 0.18, "HSE06": 0.2}, {"member": "Br", "r²SCAN+rVV10": 0.19, "RPBE": 0.17, "rev-vdW-DF2": 0.17, "HSE06": 0.2}, {"member": "I", "r²SCAN+rVV10": 0.3, "RPBE": 0.28, "rev-vdW-DF2": 0.28, "HSE06": 0.31}], "agreement": {"margin": 0.03, "all methods": {"on_each_member's_sign": {"agree": 4, "disagree": 0}, "on_each_pair's_order": {"agree": 3, "disagree": 0, "too_close_to_tell": 3}}, "RPBE against r²SCAN+rVV10": {"on_each_member's_sign": {"agree": 4, "disagree": 0}, "on_each_pair's_order": {"agree": 3, "disagree": 0, "too_close_to_tell": 3}, "mean_difference": -0.0175, "mean_absolute_difference_as_percent_of_the_mean_size": 8.1, "mean_absolute_difference_in_changes_between_members_as_percent_of_their_mean_size": 8.3}, "rev-vdW-DF2 against r²SCAN+rVV10": {"on_each_member's_sign": {"agree": 4, "disagree": 0}, "on_each_pair's_order": {"agree": 3, "disagree": 0, "too_close_to_tell": 3}, "mean_difference": -0.015, "mean_absolute_difference_as_percent_of_the_mean_size": 7.0, "mean_absolute_difference_in_changes_between_members_as_percent_of_their_mean_size": 11.1}, "HSE06 against r²SCAN+rVV10": {"on_each_member's_sign": {"agree": 4, "disagree": 0}, "on_each_pair's_order": {"agree": 3, "disagree": 0, "too_close_to_tell": 3}, "mean_difference": 0.01, "mean_absolute_difference_as_percent_of_the_mean_size": 4.7, "mean_absolute_difference_in_changes_between_members_as_percent_of_their_mean_size": 0.0}}}, {"quantity": "the energy to take off SiX(g), in eV", "methods_and_checks": ["r²SCAN+rVV10. Each value is one local removal from the lowest structure that a search found, with ligands from within 5 Å. What stays behind was only relaxed, so a value is an upper bound, and can jump by several eV between members with the atom that was within reach and how well its hole heals. All the methods share those structures, so their agreement doesn't make such a jump a trend in etching. None has been checked against a measurement. RPBE, rev-vdW-DF2 and HSE06 are single points on the r²SCAN+rVV10 structures and lattice, and of those only rev-vdW-DF2 has dispersion. The cell keeps the untreated lattice, so a modified layer can be strained. Energies have no zero-point, thermal or spin–orbit terms, and none is a barrier."], "members": [{"member": "F", "note": "Bonds cut: 3 Ge–Si. It had 1 of its 1 ligand already. With the rest in its lowest known form it would be 5.55 eV in r²SCAN+rVV10.", "r²SCAN+rVV10": 5.71, "RPBE": 4.57, "rev-vdW-DF2": 5.05, "HSE06": 5.53}, {"member": "Cl", "note": "Bonds cut: 3 Ge–Si. It had 1 of its 1 ligand already. With the rest in its lowest known form it would be 5.59 eV in r²SCAN+rVV10.", "r²SCAN+rVV10": 5.75, "RPBE": 4.51, "rev-vdW-DF2": 5.12, "HSE06": 5.52}, {"member": "Br", "note": "Bonds cut: 2 Si–Si and 1 Ge–Si. It had 1 of its 1 ligand already. With the rest in its lowest known form it would be 5.60 eV in r²SCAN+rVV10.", "r²SCAN+rVV10": 6.22, "RPBE": 5.04, "rev-vdW-DF2": 5.66, "HSE06": 6.02}], "agreement": {"margin": 0.03, "all methods": {"on_each_member's_sign": {"agree": 3, "disagree": 0}, "on_each_pair's_order": {"agree": 2, "disagree": 1}}, "RPBE against r²SCAN+rVV10": {"on_each_member's_sign": {"agree": 3, "disagree": 0}, "on_each_pair's_order": {"agree": 2, "disagree": 1}, "mean_difference": -1.19, "mean_absolute_difference_as_percent_of_the_mean_size": 20.1, "mean_absolute_difference_in_changes_between_members_as_percent_of_their_mean_size": 19.6}, "rev-vdW-DF2 against r²SCAN+rVV10": {"on_each_member's_sign": {"agree": 3, "disagree": 0}, "on_each_pair's_order": {"agree": 3, "disagree": 0}, "mean_difference": -0.617, "mean_absolute_difference_as_percent_of_the_mean_size": 10.5, "mean_absolute_difference_in_changes_between_members_as_percent_of_their_mean_size": 19.6}, "HSE06 against r²SCAN+rVV10": {"on_each_member's_sign": {"agree": 3, "disagree": 0}, "on_each_pair's_order": {"agree": 2, "disagree": 0, "too_close_to_tell": 1}, "mean_difference": -0.203, "mean_absolute_difference_as_percent_of_the_mean_size": 3.5, "mean_absolute_difference_in_changes_between_members_as_percent_of_their_mean_size": 9.8}}}]}